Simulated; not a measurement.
{"formula": "Ba2Au3Zn6", "space_group": "P-62m", "property": "electric field gradients and quadrupole couplings", "method": {"name": "r²SCAN", "program": "dft", "known_error": "These runs use's own PAW data, which differ from the ground state's."}, "notes": ["The gradients are for atoms at rest. Vzz is the tensor's principal value of largest size. A coupling is the size of eQVzz/h, for the isotope's tabulated quadrupole moment Q (Stone, IAEA, INDC(NDS)-0833, 2021). A site's number counts its element's sites in the structure's order.", "Spin–orbit coupling is left out, which can move the gradients at and beside Au. In our tests it moved some heavy elements' by next to nothing, and Bi's in Bi₂Se₃ by over half."], "caution": "Some of these results are doubtful; see the notes after them.", "structure": {"cell": {"a": 8.05, "c": 4.342}, "sites": [["Ba", "2c", "1/3", "2/3", 0], ["Au", "3g", 0.3727, 0, 0.5], ["Zn", "3f", 0.1815, 0, 0], ["Zn", "3g", 0.7199, 0, 0.5]], "relaxed_in": "r²SCAN", "starting_structure": "a calculated one from the Alexandria database"}, "values": {"sites": {"Ba": {"Vzz_1e21_V_per_m2": 1.98, "asymmetry": 0.0, "isotope": "137Ba", "quadrupole_coupling_size_MHz": 11.3, "highest_NQR_line_MHz": 5.65}, "Au": {"Vzz_1e21_V_per_m2": 21.0, "asymmetry": 0.84, "Vzz_axis": "at right angles to c", "isotope": "197Au", "quadrupole_coupling_size_MHz": 277, "highest_NQR_line_MHz": 154}, "Zn1": {"Vzz_1e21_V_per_m2": 3.37, "asymmetry": 0.95, "isotope": "67Zn", "quadrupole_coupling_size_MHz": 9.94, "highest_NQR_line_MHz": 2.65}, "Zn2": {"Vzz_1e21_V_per_m2": 3.19, "asymmetry": 0.21, "isotope": "67Zn", "quadrupole_coupling_size_MHz": 9.41, "highest_NQR_line_MHz": 2.8}}}, "ground_state": {"method": "r²SCAN", "program": "dft", "energy_above_hull_meV_per_atom": 85, "magnetic_order": "none"}, "notes_on_the_results": {"notes": ["By Löwdin's projections in the DFT code, Au's d orbitals hold 9.75 electrons, and dxy + dx²−y² − (dxz + dyz)/2 − dz² is 0.00, with z along the axis of Vzz. These counts move charge from anions to cations, so they compare only between sites with like neighbours, and to about 0.03 electron. A positive imbalance makes Vzz more positive, but uneven p orbitals, which aren't counted, often outweigh it.", "The gradient at Au is less sure than the known error says. Those of linear gold(I) were 11 to 38% too small, and those of square-planar gold(III) up to 1.9 mm/s off, most of all where the measured one is near zero.", "At Ba, Zn1 and Zn2, a coarser mesh of k-points may change the gradient by up to a quarter, or by 0.04 × 10²¹ V/m² where it is small.", "Where the asymmetry is near 1, Vzz's sign and axis say little."]}, "run_times": {"this_property": ["r²SCAN single point with electric field gradients (11 atoms, 960 k-points): 41 s on 4 vCPUs (Intel Xeon).", "r²SCAN single point with electric field gradients on a coarser k-mesh as a check (11 atoms, 432 k-points): 40 s on 4 vCPUs (Intel Xeon).", "r²SCAN single point (11 atoms, 432 k-points): 58 s on 4 vCPUs (AMD EPYC).", "Together these used 9.3 vCPU-minutes."]}}